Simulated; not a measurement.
{"formula": "Ca12Co7FeO24", "space_group": "P2", "property": "relaxed structure and formation energy", "method": {"name": "r²SCAN+U (U = 2.3 eV on Co and 2.5 eV on Fe)", "program": "dft", "known_error": "On oxides and halides with a U in our tests, it missed measured formation enthalpies by 0.03 eV per atom and volumes by 1% on average. Its competing phases and elements may have used any of our builds. Put on one zero, their energies agreed within 0.13 meV per atom in nine of ten, but about one magnetic run in fifty ended in another state."}, "notes": ["A learned potential took the relaxation's first steps, and DFT finished it. No distortion of lower symmetry was looked for, except any that an order of spins or orbitals brings, so the crystal may be unstable against one.", "The hull is built from a list of measured and predicted phases of these elements, in the same method. Most of those were relaxed by a learned potential and then loosely by DFT, which in a few left the potential's cell as it was.", "The energies of the metals with a U, and of O₂, F₂ and Cl₂, each have a shift that is fitted to measured formation enthalpies.", "A label such as Ca1 counts that element's sites, in the structure's order.", "The formation energy is relative to fcc Ca, Co's fitted energy, Fe's fitted energy and O₂'s fitted energy.", "Our list of phases has no other structure of this formula, so none was compared.", "The relaxed crystal is itself among the listed phases, one from the Materials Project.", "In our tests on oxides, the gap in r²SCAN with a U missed measured ones by 0.5 eV on average, and was about as often too wide as too narrow.", "r²SCAN+U can choose the wrong magnetic order, or give one to a crystal that really has none."], "caution": "Some of these results are doubtful; see the notes after them.", "structure": {"cell": {"a": 6.254, "b": 9.066, "c": 8.692, "beta": 93.52}, "sites": [["Ca", "1a", 0, 0, 0], ["Ca", "1b", 0, 0.5006, 0.5], ["Ca", "1c", 0.5, 0.7674, 0], ["Ca", "1d", 0.5, 0.2652, 0.5], ["Ca", "2e", 0.1295, 0.8167, 0.6866], ["Ca", "2e", 0.1312, 0.3162, 0.1881], ["Ca", "2e", 0.3685, 0.9505, 0.3123], ["Ca", "2e", 0.369, 0.4502, 0.8137], ["Co", "1a", 0, 0.6277, 0], ["Co", "1b", 0, 0.1279, 0.5], ["Co", "1c", 0.5, 0.1392, 0], ["Co", "2e", 0.25, 0.1338, 0.7501], ["Co", "2e", 0.249, 0.6341, 0.25], ["Fe", "1d", 0.5, 0.635, 0.5], ["O", "2e", 0.0406, 0.5685, 0.7725], ["O", "2e", 0.0404, 0.0694, 0.2718], ["O", "2e", 0.1591, 0.2975, 0.6248], ["O", "2e", 0.1588, 0.797, 0.1245], ["O", "2e", 0.2168, 0.2327, 0.9417], ["O", "2e", 0.2123, 0.7335, 0.4411], ["O", "2e", 0.2845, 0.5352, 0.0585], ["O", "2e", 0.2833, 0.0353, 0.5584], ["O", "2e", 0.343, 0.4697, 0.3752], ["O", "2e", 0.3411, 0.9702, 0.8753], ["O", "2e", 0.4597, 0.1981, 0.228], ["O", "2e", 0.4599, 0.6997, 0.7245]], "relaxed_in": "r²SCAN+U (U = 2.3 eV on Co and 2.5 eV on Fe)", "before_relaxation": {"source": "a calculated one from the Materials Project", "space_group": "P2", "cell": {"a": 6.372, "b": 9.232, "c": 8.783, "beta": 93.57}, "sites": [["Ca", "1a", 0, 0, 0], ["Ca", "1b", 0, 0.5038, 0.5], ["Ca", "1c", 0.5, 0.7638, 0], ["Ca", "1d", 0.5, 0.2674, 0.5], ["Ca", "2e", 0.1293, 0.8157, 0.6844], ["Ca", "2e", 0.132, 0.3203, 0.1855], ["Ca", "2e", 0.3679, 0.9485, 0.314], ["Ca", "2e", 0.3695, 0.4523, 0.8168], ["Co", "1a", 0, 0.634, 0], ["Co", "1b", 0, 0.1365, 0.5], ["Co", "1c", 0.5, 0.1318, 0], ["Co", "2e", 0.25, 0.134, 0.7502], ["Co", "2e", 0.2501, 0.6339, 0.25], ["Fe", "1d", 0.5, 0.6341, 0.5], ["O", "2e", 0.0396, 0.5692, 0.7786], ["O", "2e", 0.0475, 0.0654, 0.2795], ["O", "2e", 0.1534, 0.3031, 0.6182], ["O", "2e", 0.155, 0.7962, 0.1239], ["O", "2e", 0.212, 0.2344, 0.9451], ["O", "2e", 0.2119, 0.7331, 0.441], ["O", "2e", 0.287, 0.536, 0.0585], ["O", "2e", 0.288, 0.0339, 0.555], ["O", "2e", 0.3434, 0.4706, 0.3755], ["O", "2e", 0.3464, 0.9652, 0.8823], ["O", "2e", 0.4523, 0.2024, 0.2203], ["O", "2e", 0.4593, 0.6987, 0.7231]]}}, "values": {"formation_energy_eV_per_atom": -2.399, "energy_above_hull_meV_per_atom": 21, "band_gap_eV": 1.44, "density_g_per_cm3": 4.5, "volume_Å3_per_atom": 11.18, "magnetic_order": "ferrimagnetic", "kind_of_order_is_decided_in_this_method": false, "net_moment_μB_per_formula_unit": 1.0, "dimensions_of_bonding": 3, "is_polar": true, "nearest_neighbours_Å": {"Co–O": 1.9, "Fe–O": 2.05, "Ca–O": 2.32}, "neighbours": {"Ca1, Ca2, Ca3, Ca4, Ca5, Ca6, Ca7 and Ca8": "8 O at 2.32 to 2.57 Å", "Co1, Co2 and Co3": "6 O at 2.00 to 2.10 Å [distorted CoO₆ trigonal prism]", "Co4 and Co5": "6 O at 1.90 to 1.92 Å [CoO₆ octahedron, angles 85 to 95°]", "Fe": "6 O (2 at 2.05, 2 at 2.06 and 2 at 2.07 Å) [FeO₆ trigonal prism]", "O1, O2, O3, O4, O5, O7, O8, O10 and O11": "2 Co at 1.90 to 2.10 Å (81 to 83° apart) and 4 Ca at 2.32 to 2.57 Å", "O6, O9 and O12": "1 Co at 1.92 Å, 1 Fe at 2.05 to 2.07 Å (Co–O–Fe 81 to 82°) and 4 Ca at 2.33 to 2.56 Å"}, "shortest_distances_of_other_pairs_Å": {"Co–Co": 2.6, "Co–Fe": 2.6, "Ca–Co": 2.97, "Ca–Ca": 3.33, "Ca–Fe": 3.34}, "lowest_mixture_of_other_formulas": [{"formula": "CaCo2O4", "space_group": "Pmmn", "share_of_atoms": 0.557, "formation_energy_eV_per_atom": -1.879, "structure_is_from": "the Materials Project"}, {"formula": "CaO", "space_group": "Fm-3m", "share_of_atoms": 0.341, "formation_energy_eV_per_atom": -3.293, "structure_is_from": "the Materials Project"}, {"formula": "Ca2Fe2O5", "space_group": "Pnma", "share_of_atoms": 0.102, "formation_energy_eV_per_atom": -2.452, "structure_is_from": "the Materials Project"}], "energy_above_that_mixture_meV_per_atom": 21}, "notes_on_the_results": {"notes": ["Through its 8 O, each Ca shares faces with 4 Ca and 2 Co, edges with 4 Ca, 1 to 3 Co and 0 to 2 Fe, and corners with 4 Ca, 2 to 4 Co and 0 to 2 Fe. Through their 6 O, Co1 to Co3 each share faces with 2 Co, edges with 9 Ca, and corners with 6 Ca. Through its 6 O, Co4 shares faces with 6 Ca and 2 Co, and corners with 6 Ca. Through its 6 O, Co5 shares faces with 6 Ca, 1 Co and 1 Fe, and corners with 6 Ca. Through its 6 O, Fe shares faces with 2 Co, edges with 9 Ca, and corners with 6 Ca.", "The magnetic order is undecided, since the lowest states are too close to rank with confidence.", "The gap depends on the order: in r²SCAN+U and on the same k-points, another state, with opposed spins and no net moment, has a gap that is 0.07 eV wider.", "Occupations of the d shells' natural orbitals, out of 1 for each spin, with U = 2.3 eV on Co and 2.5 eV on Fe: Co1, majority 1.00 × 5 and minority 0.99, 0.37 × 2, 0.13, 0.12; Co2, majority 1.00 × 5 and minority 0.99, 0.37 × 2, 0.13, 0.12; Co3, majority 1.00 × 5 and minority 0.99, 0.37 × 2, 0.13, 0.12; Co4, majority 0.99 × 3, 0.35, 0.34 and minority 0.99, 0.98, 0.96, 0.37, 0.36. Other sites are left out.", "The electrons with a U may settle in several states, and this is the lowest that a search found in this cell.", "Whether the band gap is direct is left open, since the calculated cell is nearly 2 copies of a smaller one, whose bands it folds together."]}, "run_times": {"relaxation_and_ground_state": ["The learned potential PET-OMat, first guess at the structure, which DFT may not use (44 atoms): 10 s on 4 vCPUs (Intel Xeon).", "r²SCAN+U single point, 55 runs: from 11 s (44 atoms, 24 k-points, light settings) to 5.5 min (88 atoms, 36 k-points, spin-polarised) on 16 vCPUs, summing to 66 min.", "r²SCAN+U search for the lowest filling of the orbitals, 2 runs (44 atoms, 6 k-points, spin-polarised, light settings): 1.7 to 25 min each on 4 vCPUs.", "r²SCAN+U search for the lowest filling of the orbitals (44 atoms, 6 k-points, spin-polarised, light settings): 25 min on 16 vCPUs (AMD EPYC).", "r²SCAN+U single point, 5 runs (44 atoms, spin-polarised): from 3.0 min to 36 min (both of those: 24 k-points) on 16 vCPUs, summing to 77 min.", "r²SCAN+U relaxation (44 atoms, 24 k-points, spin-polarised, 6 steps): 54 s on 16 vCPUs (AMD EPYC).", "r²SCAN+U single point with band energies, 3 runs (44 atoms, 72 k-points, spin-polarised): from 90 s (bands at 20 k-points) to 2.8 min (bands at 56 k-points) on 16 vCPUs (AMD EPYC), summing to 6.3 min.", "Together these used 49 vCPU-hours."]}}